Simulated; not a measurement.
{"formula": "HgZnS2", "space_group": "P-4m2", "property": "point defect", "of": {"defect": "interstitial Hg"}, "method": {"name": "HSE06 supercell at one k-point, with the atoms held where r²SCAN left them after a search in PBEsol, and corrected for its size", "program": "VASP 6.6.1, with our DFT code for the band gap and the permittivities, and pydefect 0.10.1 for the correction"}, "notes": ["Charges from +2 to 0 were calculated, in a supercell of 48 atoms whose images lie 10.6 Å apart. There, at one mean-value k-point, away from Γ, VASP relaxed eight defect structures with PBEsol, and then, with r²SCAN, the best at each charge that the defect held. A relaxation stops, often at its first step in the second functional, once it is predicted to gain under 4 meV more in the first or 8 meV in the second, and that gain is counted. One that runs out of steps may have up to 50 meV left. The size correction (after Kumagai and Oba) uses a static permittivity of 11.9 to 17.4 by axis.", "Only its likeliest places were calculated, so a lower one may have been missed. Only the nearest neighbours are listed, so longer bonds may be left out."], "caution": "Some of these results are doubtful; see the notes after them.", "values": {"host_band_gap_eV": 1.54, "stable_charges": null, "transition_levels": [{"charges": "+2/+1", "above_valence_band_eV": null, "below_conduction_band_eV": null}, {"charges": "+1/0", "above_valence_band_eV": null, "below_conduction_band_eV": null}]}, "structure": {"cell": {"a": 3.963, "c": 5.744}, "sites": [["Hg", "1a", 0, 0, 0], ["Zn", "1c", 0.5, 0.5, 0.5], ["S", "2g", 0, 0.5, 0.28]], "relaxed_in": "r²SCAN", "starting_structure": "a calculated one from the Open Quantum Materials Database"}, "ground_state": {"method": "r²SCAN", "program": "our DFT code", "energy_above_hull_meV_per_atom": 34, "magnetic_order": "none"}, "notes_on_the_results": {"notes": ["VASP then ran HSE06 on three of the defect's structures and on the perfect cell, with the atoms held. Those are the states that were stable in r²SCAN or might become so, and the hybrid hasn't tested any other charge. The valence-band top is the perfect cell's highest level, moved by r²SCAN's step from its k-point to the true top, and the gap of 1.5 eV is HSE06's by our DFT code. These values leave out spin–orbit coupling, which narrows the ground state's gap by 0.02 eV.", "As the Fermi level rises through the gap, the defect's charge seems to go from +2 to +1, then 0. (+2/+1) isn't settled: at a charge of +1, not every starting structure settled in the search for a distortion that traps its electron. (+1/0) isn't settled: at a charge of +1, not every starting structure settled in the search for a distortion that traps its electron. It isn't known whether the defect can turn negative.", "Counting from the valence-band top, the study from r²SCAN's energies, in the same gap, has (+2/0) unsettled at 1.43 eV.", "At a charge of +2, it has 2 S at 2.32 to 2.39 Å and 1 Zn at 2.68 Å, and one Zn atom has moved 1.0 Å away from it.", "These further numbers aren't settled. By HSE06's own states, at +2, +1 and 0, the metastable (+1/0) lies 0.13 eV below the conduction-band bottom, and (+2/+1) lies 0.20 eV inside the conduction band.", "The remaining notes are on the crystal's structure and ground state.", "Learned potentials relaxed some other structures of this formula and put them higher, and DFT didn't calculate them, so one may still be lower.", "Without spin–orbit coupling, a narrow gap in r²SCAN of a compound of Sb, Te, Hg or Tl can be too wide as well as too narrow."], "on_the_method": {"known_error": "This sort of defect wasn't checked systematically, but donors' levels deeper than 0.1 eV were 0.3 eV from measured ones on average, and anion vacancies' 0.5 eV."}}, "run_times": {"this_property": ["Our DFT code, r²SCAN single point (4 atoms, 96 k-points): 6 s on 4 vCPUs (AMD EPYC).", "Our DFT code, HSE06 single point with band energies (4 atoms, 245 k-points, bands at 2 k-points): 23 s on 16 vCPUs (AMD EPYC).", "Our DFT code, r²SCAN single point with band energies (4 atoms, 216 k-points, bands at 4 k-points): 6 s on 4 vCPUs (AMD EPYC).", "Our DFT code, r²SCAN DFPT Γ-point phonons, permittivity and Born charges with their ground state (4 atoms, 256 k-points, 864-point k-mesh for the density and further k-points of its own for the field's response): 69 s on 4 vCPUs (AMD EPYC).", "pydefect, finite-size charge corrections, 15 runs: 2 to 4 s each on 4 vCPUs, summing to 35 s.", "Its runs, timed or not, include those on the perfect crystal, and the semilocal search for the defect's structures."]}}